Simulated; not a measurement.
{"material": "amorphous SiO₂/largely crystalline HfO₂ with an oxide layer of 75% Rb and 25% U", "family": "dipole layers between amorphous silica and largely crystalline hafnia", "design": {"dopant": "Rb", "codopant": "U", "share": 25}, "added_cations_1e14_per_cm2": {"Rb": 5.44, "U": 1.81}, "method": "Learned potentials made this structure. NEP89 quenched the two films, and PET-MAD relaxed them, and then, with every mass set to 25 u, melted the middle of the stack at 5000 K, held it at 3200 K for 4.5 ps, cooled it to 1400 K in 9 ps and then to 100 K, and relaxed it. r²SCAN at 500 eV (PAW, Γ point, dipole correction) then relaxed it for up to 12 steps, towards 0.12 eV/Å. Atoms tagged 0 stayed where the potentials put them, and those tagged 2 moved as one body. The undoped stacks' and crystalline oxides' values were calculated beforehand in the DFT code, with the same PAW files. A threshold shift is the vacuum step of a blank, which is the same stack with a layer of HfO₂, less this stack's.", "check_against_measurements": "This method missed its check: for six elements, differences between mean shifts were 0.32 V off, where 0.25 was allowed and predicting no change gives 0.44. That supports a large change's direction, and not its size. The other quantities are unchecked. No measured shift was compared for Rb. No measured shift was compared for U.", "limits": "There is no silicon channel, gate metal or fixed charge, and the layer was put at the interface by hand. The potentials have no explicit long-range electrostatics. PET-MAD's energies favour large dipoles more than r²SCAN's do, so it probably exaggerates differences between layers. The slab's free faces can set its gap. The melt's height is fixed by an assumed volume for each oxide, which the added thickness mostly repeats.", "note": "This is one small glass. Its step scatters from glass to glass by 0.6 to 1.2 V, depending on the layer, so only the mean of many is a prediction. A state's shares are as the DFT code divides it among the atoms, and another division would give other shares.", "zero_of_the_shifts": "The blank only adds HfO₂ to HfO₂, which should shift nothing, yet its vacuum step lies 0.26 ± 0.05 V from that of the stack with no layer, for an unknown cause. So the zero of these shifts is unsure by about that much, and those from the blank were mostly more negative than the measured ones.", "threshold_shift_of_all_cells_V": {"mean": -1.321, "standard_error": 0.109, "cells": 113, "mean_from_the_stack_with_no_layer": -1.048}, "r2SCAN": {"vacuum_step_hafnia_less_silica_eV": 3.555, "slab_gap_eV": 0.933, "highest_filled_state_shares": {"O": 0.96, "Si": 0.0, "Hf": 0.04, "Rb": 0.0, "U": 0.0}, "lowest_empty_state_shares": {"O": 0.7, "Si": 0.26, "Hf": 0.0, "Rb": 0.04, "U": 0.0}, "threshold_shift_V": -4.937, "largest_force_left_eV_per_angstrom": 0.476, "dopants": {"Rb": {"effective_coordination_number": 5.74, "oxygen_bond_angstrom": 2.926, "share_of_its_oxygens_on_Si": 0.43, "share_of_its_oxygens_on_Hf": 0.53}, "U": {"effective_coordination_number": 4.5, "oxygen_bond_angstrom": 2.032, "share_of_its_oxygens_on_Si": 0.15, "share_of_its_oxygens_on_Hf": 0.69}}, "Si_O_Si_bridges": 46, "oxygens_on_one_Si": 4, "O_O_bonds": 0}, "structure_from_the_learned_potentials": {"cell_angstrom": [10.5, 10.5, 30.0], "elements": "O O O O O O O O Si O Si O O O Si O Si O O Si O Si O O Si Si Si O O O Si O O O Si O Si O O O Si O O O O O O O O Si Si Si Si O Si O O O O Si O O Si O Si O Si O O O Si Si Hf O O Hf Hf O O O O Hf O O O O O Hf O Hf O O O O Hf O O Hf O Hf O Hf O O O O O O Hf O O O O Hf Hf Hf O Hf O O Hf O O O Hf O Hf O O O Hf Hf O O Hf O Hf O O O Hf O Hf O Rb Rb O Rb O O O O Rb O Rb O O Rb U U O", "tags": "00101010110110110010100000011110010101010110100010100010111100111010101121212222121221211112112121121212221122221211212211212212212211211112121111111111111111111", "positions_angstrom": [[5.346, 7.885, 5.638], [6.791, 5.822, 6.038], [6.136, 0.672, 10.222], [0.037, 2.566, 6.854], [6.41, 6.58, 11.973], [3.437, 4.273, 8.272], [8.719, 5.469, 12.524], [1.665, 0.792, 5.885], [3.815, 8.823, 11.502], [6.658, 3.897, 12.548], [1.586, 2.216, 6.648], [7.401, 4.946, 10.192], [0.535, 9.638, 10.647], [2.336, 8.826, 7.384], [7.228, 10.218, 9.501], [1.849, 3.438, 10.15], [7.77, 0.373, 6.486], [4.191, 5.452, 6.014], [1.331, 0.625, 21.091], [1.474, 7.513, 7.86], [4.954, 1.949, 12.282], [8.383, 5.905, 6.308], [7.542, 0.557, 8.082], [5.347, 9.317, 7.834], [9.937, 8.491, 6.098], [5.214, 8.133, 8.949], [2.143, 9.734, 6.023], [0.458, 6.016, 14.038], [4.801, 8.434, 12.694], [4.141, 8.07, 10.093], [9.942, 0.3, 11.036], [5.153, 6.782, 8.033], [8.458, 3.424, 8.173], [0.43, 4.264, 12.106], [2.932, 2.97, 9.088], [7.289, 9.178, 12.547], [5.375, 6.476, 6.436], [6.666, 7.377, 14.458], [8.534, 5.994, 7.933], [2.342, 8.274, 11.867], [9.028, 3.075, 6.675], [5.362, 0.478, 17.498], [9.958, 4.496, 9.762], [8.937, 9.77, 6.187], [0.074, 7.008, 11.547], [9.098, 7.178, 5.561], [3.725, 9.862, 5.582], [1.899, 6.135, 7.081], [8.654, 10.369, 10.183], [8.52, 4.809, 9.043], [6.363, 7.896, 13.009], [2.922, 4.879, 6.842], [5.168, 9.394, 6.205], [10.449, 7.977, 7.552], [8.118, 10.369, 13.335], [0.84, 8.941, 5.319], [6.688, 8.653, 9.593], [10.356, 1.887, 10.749], [9.569, 0.16, 12.586], [0.32, 3.472, 10.702], [6.382, 10.398, 5.772], [2.355, 1.893, 8.034], [1.046, 8.095, 10.873], [4.174, 2.244, 9.803], [6.193, 2.465, 13.256], [8.192, 1.866, 5.978], [4.774, 1.181, 10.893], [2.261, 3.598, 6.05], [1.556, 7.421, 9.465], [8.988, 4.465, 5.823], [10.325, 5.77, 12.642], [7.29, 5.225, 11.844], [3.863, 2.487, 24.256], [1.89, 9.569, 18.434], [2.574, 4.24, 24.626], [8.688, 4.858, 18.024], [1.197, 4.239, 23.156], [0.075, 9.49, 22.86], [7.855, 5.982, 22.666], [7.849, 9.484, 22.665], [0.994, 2.15, 18.794], [3.859, 9.487, 24.257], [6.787, 5.785, 18.726], [5.328, 5.988, 22.858], [5.013, 7.737, 24.677], [3.518, 1.997, 16.666], [2.601, 9.488, 22.674], [1.953, 2.579, 20.534], [5.819, 7.884, 17.231], [9.542, 1.44, 17.778], [8.797, 3.909, 19.76], [7.819, 7.736, 24.618], [7.196, 4.117, 16.457], [6.674, 7.934, 21.03], [1.196, 7.74, 23.158], [9.291, 7.834, 20.417], [2.568, 0.738, 24.628], [5.298, 0.424, 19.468], [8.756, 9.695, 17.444], [3.865, 5.987, 24.254], [4.588, 5.854, 15.526], [6.448, 4.239, 23.151], [4.293, 6.281, 19.564], [10.26, 7.74, 24.681], [5.015, 4.238, 24.679], [2.571, 7.74, 24.63], [0.967, 4.333, 21.012], [9.652, 3.342, 17.201], [9.108, 9.487, 24.249], [2.605, 5.991, 22.673], [0.077, 2.49, 22.86], [5.324, 9.49, 22.861], [6.383, 4.051, 21.066], [9.11, 2.489, 24.25], [2.199, 0.959, 17.738], [2.373, 9.489, 20.339], [5.011, 0.739, 24.681], [7.658, 2.519, 20.523], [7.818, 0.74, 24.614], [10.258, 0.738, 24.678], [0.062, 6.28, 20.49], [6.59, 0.681, 21.06], [7.821, 4.241, 24.627], [6.795, 9.482, 19.03], [6.441, 0.739, 23.149], [7.852, 2.496, 22.666], [8.111, 9.382, 20.57], [0.08, 5.99, 22.865], [10.262, 4.237, 24.68], [3.341, 0.975, 19.614], [1.194, 0.739, 23.156], [9.109, 5.986, 24.252], [8.159, 6.457, 16.623], [7.37, 1.342, 13.127], [6.444, 7.739, 23.148], [1.407, 7.697, 20.904], [5.147, 4.493, 19.51], [4.922, 4.211, 17.522], [4.332, 9.118, 19.943], [2.603, 2.485, 22.674], [5.702, 7.595, 19.31], [5.325, 2.49, 22.861], [5.651, 2.489, 16.826], [8.842, 0.908, 19.698], [5.75, 2.775, 7.447], [3.415, 0.514, 14.382], [3.779, 10.426, 11.19], [2.178, 4.659, 17.393], [10.334, 5.929, 18.579], [5.613, 2.619, 14.714], [0.532, 0.78, 16.617], [8.501, 9.953, 14.801], [9.345, 3.128, 14.584], [5.858, 10.024, 15.204], [3.168, 5.526, 13.271], [6.184, 2.412, 19.036], [7.679, 1.439, 16.76], [0.143, 8.03, 16.346], [7.108, 9.814, 16.539], [6.283, 6.026, 16.283], [3.456, 3.586, 19.906]]}, "structure_after_r2SCAN": {"cell_angstrom": [10.5, 10.5, 30.0], "elements": "O O O O O O O O Si O Si O O O Si O Si O O Si O Si O O Si Si Si O O O Si O O O Si O Si O O O Si O O O O O O O O Si Si Si Si O Si O O O O Si O O Si O Si O Si O O O Si Si Hf O O Hf Hf O O O O Hf O O O O O Hf O Hf O O O O Hf O O Hf O Hf O Hf O O O O O O Hf O O O O Hf Hf Hf O Hf O O Hf O O O Hf O Hf O O O Hf Hf O O Hf O Hf O O O Hf O Hf O Rb Rb O Rb O O O O Rb O Rb O O Rb U U O", "tags": "00101010110110110010100000011110010101010110100010100010111100111010101121212222121221211112112121121212221122221211212211212212212211211112121111111111111111111", "positions_angstrom": [[5.346, 7.885, 5.638], [6.791, 5.822, 6.038], [6.099, 0.724, 10.203], [0.037, 2.566, 6.854], [6.511, 6.749, 11.78], [3.437, 4.273, 8.272], [8.704, 5.462, 12.42], [1.665, 0.792, 5.885], [3.769, 8.89, 11.445], [6.544, 4.011, 12.433], [1.586, 2.216, 6.648], [7.35, 4.959, 10.117], [0.449, 9.645, 10.692], [2.336, 8.826, 7.384], [7.204, 10.252, 9.535], [1.806, 3.448, 10.088], [7.77, 0.373, 6.486], [4.191, 5.452, 6.014], [0.948, 1.545, 21.08], [1.474, 7.513, 7.86], [4.911, 1.963, 12.319], [8.383, 5.905, 6.308], [7.542, 0.557, 8.082], [5.347, 9.317, 7.834], [9.937, 8.491, 6.098], [5.214, 8.133, 8.949], [2.143, 9.734, 6.023], [0.341, 5.974, 14.079], [4.844, 8.585, 12.561], [4.093, 8.105, 10.036], [9.892, 0.339, 11.102], [5.153, 6.782, 8.033], [8.458, 3.424, 8.173], [0.425, 4.266, 12.101], [2.932, 2.97, 9.088], [7.302, 9.334, 12.665], [5.375, 6.476, 6.436], [6.51, 7.31, 14.282], [8.534, 5.994, 7.933], [2.318, 8.34, 11.839], [9.028, 3.075, 6.675], [5.107, 1.224, 17.389], [9.947, 4.504, 9.753], [8.937, 9.77, 6.187], [0.069, 7.002, 11.557], [9.098, 7.178, 5.561], [3.725, 9.862, 5.582], [1.899, 6.135, 7.081], [8.622, 10.424, 10.203], [8.52, 4.809, 9.043], [6.362, 7.999, 12.891], [2.922, 4.879, 6.842], [5.168, 9.394, 6.205], [10.449, 7.977, 7.552], [8.066, 10.568, 13.48], [0.84, 8.941, 5.319], [6.675, 8.687, 9.594], [10.338, 1.899, 10.729], [9.492, 0.284, 12.639], [0.308, 3.48, 10.711], [6.382, 10.398, 5.772], [2.355, 1.893, 8.034], [1.008, 8.114, 10.898], [4.176, 2.301, 9.828], [6.091, 2.631, 13.267], [8.192, 1.866, 5.978], [4.739, 1.217, 10.93], [2.261, 3.598, 6.05], [1.513, 7.45, 9.461], [8.988, 4.465, 5.823], [10.307, 5.759, 12.643], [7.255, 5.313, 11.774], [3.427, 3.42, 24.268], [1.569, 10.506, 18.409], [2.138, 5.173, 24.638], [8.34, 5.766, 18.041], [0.762, 5.172, 23.168], [-0.36, 10.422, 22.872], [7.419, 6.915, 22.677], [7.414, 10.417, 22.677], [0.621, 3.09, 18.841], [3.424, 10.42, 24.269], [6.388, 6.589, 18.717], [4.893, 6.921, 22.87], [4.578, 8.67, 24.689], [3.198, 2.749, 16.568], [2.166, 10.42, 22.685], [1.571, 3.515, 20.589], [5.452, 8.728, 17.256], [9.239, 2.391, 17.947], [8.372, 4.704, 19.722], [7.384, 8.668, 24.63], [6.793, 4.89, 16.403], [6.259, 8.842, 21.03], [0.761, 8.673, 23.17], [8.908, 8.761, 20.523], [2.133, 1.67, 24.64], [4.922, 1.267, 19.403], [8.604, 10.612, 17.739], [3.43, 6.92, 24.266], [4.139, 6.908, 15.558], [6.013, 5.171, 23.163], [3.881, 7.103, 19.398], [9.824, 8.672, 24.693], [4.58, 5.17, 24.69], [2.136, 8.673, 24.641], [0.564, 5.252, 21.015], [9.303, 4.261, 17.232], [8.672, 10.42, 24.261], [2.169, 6.924, 22.684], [-0.358, 3.422, 22.872], [4.888, 10.422, 22.873], [5.924, 4.925, 21.036], [8.674, 3.421, 24.262], [1.836, 1.914, 17.758], [1.998, 10.42, 20.365], [4.576, 1.671, 24.692], [7.21, 3.403, 20.569], [7.382, 1.673, 24.626], [9.822, 1.671, 24.69], [-0.327, 7.215, 20.578], [6.11, 1.584, 21.04], [7.385, 5.173, 24.639], [6.448, 10.33, 19.023], [6.005, 1.672, 23.16], [7.416, 3.429, 22.678], [7.727, 10.296, 20.616], [-0.355, 6.923, 22.877], [9.827, 5.169, 24.692], [2.995, 1.872, 19.605], [0.759, 1.672, 23.168], [8.674, 6.919, 24.264], [7.756, 7.326, 16.679], [7.309, 1.535, 13.208], [6.008, 8.672, 23.16], [1.021, 8.644, 20.884], [4.763, 5.31, 19.432], [4.518, 5.005, 17.379], [3.944, 9.982, 19.907], [2.168, 3.418, 22.686], [5.283, 8.455, 19.34], [4.89, 3.422, 22.872], [5.402, 3.255, 16.8], [8.445, 1.804, 19.837], [5.834, 2.805, 7.742], [3.425, -0.334, 15.476], [3.712, 10.479, 11.068], [1.79, 5.815, 17.661], [9.918, 6.858, 18.662], [5.503, 3.008, 14.681], [0.147, 1.735, 16.687], [8.508, 10.265, 14.962], [8.965, 3.643, 14.736], [5.974, 10.518, 15.172], [2.794, 4.56, 14.576], [5.776, 3.259, 18.956], [7.441, 2.213, 16.805], [-0.133, 8.913, 16.622], [7.003, 10.562, 16.714], [5.842, 6.795, 16.335], [3.046, 4.472, 19.838]]}, "run_times": ["melt and quench of 2 cells with the learned potential PET-MAD, 64 runs (161 atoms): 2,244 to 7,553 s each on 4 vCPUs (AMD EPYC, Intel Xeon).", "r²SCAN relaxation, 122 runs (161 atoms): 326 to 2,683 s each on 16 vCPUs (AMD EPYC, Intel Xeon).", "HSE06 single point, 2 runs (161 atoms): 611 to 837 s each on 16 vCPUs (AMD EPYC)."]}